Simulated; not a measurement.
{"formula": "La2Be2O5", "space_group": "C2/c", "property": "refractive index and optical absorption", "method": {"name": "r²SCAN by independent particles, moved to HSE06's gap, without excitons, local fields, phonons or spin–orbit coupling", "program": "dft", "known_error": "In our tests on 54 crystals with direct gaps over 1.2 eV, it missed the refractive index measured below the gap by 3% on average, while Abbe numbers were about a quarter too high, and absorption near the edge was often only half the measured."}, "notes": ["r²SCAN misplaces the f levels of La, so the transitions from or to them are unreliable.", "The remaining notes are on the crystal's structure and ground state.", "The gap in r²SCAN is typically 20 to 30% too narrow, by our tests."], "values": {"refractive_index_at_long_wavelengths": 1.98, "electronic_permittivity": 3.92, "refractive_index_at_589_nm": 2.01, "refractive_index_at_589_nm_by_polarisation": {"at 34° from a": 1.98, "along b": 2.01, "at 32° from c": 2.04}, "birefringence_at_long_wavelengths": 0.062, "birefringence_at_589_nm": 0.064, "abbe_number": 46, "onset_of_direct_absorption_at_1_per_μm_eV": 5.84, "onset_above_band_gap_eV": 0.17, "onset_of_direct_absorption_at_10_per_μm_eV": 6.41, "direct_absorption_at_589_nm_per_μm": 0, "efficiency_of_an_ideal_solar_cell_0.5_μm_thick_by_direct_absorption_percent": 0.0}, "structure": {"cell": {"a": 7.533, "b": 7.35, "c": 7.432, "beta": 91.55}, "sites": [["La", "8f", 0.2369, 0.4646, 0.6957], ["Be", "8f", 0.0306, 0.2175, 0.9696], ["O", "4a", 0, 0, 0], ["O", "4c", 0.25, 0.25, 0], ["O", "4e", 0, 0.7492, 0.25], ["O", "8f", 0.0982, 0.3434, 0.4167]], "relaxed_in": "r²SCAN", "starting_structure": "a calculated one from the Materials Project"}, "ground_state": {"method": "r²SCAN", "program": "dft", "energy_above_hull_meV_per_atom": 10, "magnetic_order": "none"}, "notes_on_the_results": {"notes": ["Every transition is moved up by 1.12 eV, which makes the least direct gap 5.70 eV, as in HSE06. The band gap in HSE06 is 5.67 eV, and without phonons nothing is absorbed between the two.", "The transition across r²SCAN's least direct gap, at Γ, is weak: its Kane energy 2|p|²/m is 0.32 eV, as a mean over polarisations. The first transition at that point whose mean Kane energy is 1 eV or more lies 0.95 eV higher.", "Some polarisation reaches 1 per μm at 5.73 eV, and at 6.11 eV all of them do, a spread of 0.38 eV. The first polarisation lies at 24° from c and the last at 18° from a, 86° apart.", "Up to 13 eV, the mean ε₂, smoothed, has peaks of 4.2 at 7.4 eV and 6.0 at 10.3 eV.", "The onsets share the error of HSE06's gap. In our tests on crystals other than halides to which it gave 4 to 6 eV, HSE06 missed 14 measured band gaps by 0.4 eV on average, nearly always too narrow, and 28 edges of absorption by as much, either way."]}, "run_times": {"this_property": ["HSE06 single point with band energies (18 atoms, 30 k-points, bands at 5 k-points): 11 s on 16 vCPUs (AMD EPYC).", "r²SCAN single point with independent-particle optics, 2 runs (18 atoms, 96 k-points): 29 s (1 k-point for the optics, 80 empty bands) and 7.3 min (96 empty bands) on 4 vCPUs (AMD EPYC).", "Together these used 34 vCPU-minutes."]}}